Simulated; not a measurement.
{"formula": "TaV2", "space_group": "Fd-3m", "property": "lattice thermal conductivity", "of": {"temperature_K": 300}, "method": {"name": "the phonons' Boltzmann equation with three-phonon, four-phonon and isotope scattering but none by electrons, and wave-like tunnelling between branches, on forces from r²SCAN", "program": "The DFT code, phono3py 4.13 and FourPhonon 1.3, with our own scripts for the force constants", "known_error": "In our test on six metals, against the lattice's part in published calculations that have the electrons' scattering, three came within 15% and three were about 2 to 4 times too high, and four carbides and nitrides that we checked for their high values were 4 to 9 times too high."}, "notes": ["The conductivity is a mean over directions, for the perfect lattice as it is at 0 K, whether or not that survives to this temperature.", "The force constants were fitted to the forces in 78 randomly displaced supercells, without the long-range forces of Born charges, which need a gap.", "In r²SCAN the crystal has no gap, or one of under 0.1 eV. Heat that electrons carry, which is most of a good metal's, is left out, and so is their scattering of phonons. In our test, InAs, InSb and black phosphorus, whose calculated gaps are under 0.1 eV, came within 13% of their measured conductivities. Cu, TiC and θ-TaN came within 15% of the lattice's part in published calculations that have that scattering, but W was 4 times as high. Al was about 2 to 3.5 times as high as published even without it. TiN, HfN, TaC and NbC, which were checked for their high values, were 4 to 9 times as high as published lattice parts.", "The strongest bonds set the cubic forces' share, which says little of a loosely held atom.", "The carriers' medians are weighted by the heat that each mode carries, and that of the free path needn't be the product of the other two. These medians follow whichever modes still carry the heat, so more scattering can raise them.", "Branches are counted from the lowest at each wavevector.", "The phonons' mesh has 2,197 wavevectors, and a listed mode's share of the heat is that of all its equivalent wavevectors together. The modes nearest Γ also stand for the longer waves that the mesh misses, so their shares, and those of the lowest frequencies, depend on the mesh.", "The grains' walls are taken to scatter every phonon.", "The heat capacity and the diffusivity too are the vibrations' alone.", "The supercells' electrons are smeared by 0.2 eV, which weakens any anomaly that comes from the Fermi surface.", "Wavevectors q are in the reciprocal axes of the conventional cell.", "The values leave out spin–orbit coupling.", "The remaining notes are on the crystal's structure and ground state.", "A real form can lie above another if it is made at high pressure or temperature. DFT can also misrank two forms, as r²SCAN puts rutile above anatase, and hcp Co above bcc."], "caution": "Some of these results are doubtful; see the notes after them.", "values": {"conductivity_W_per_m_K": 28, "isotopically_pure_conductivity_W_per_m_K": 28, "conductivity_in_100_nm_grains_W_per_m_K": 14, "lattice_thermal_diffusivity_mm2_per_s": 11, "isochoric_heat_capacity_MJ_per_m3_K": 2.57, "heat_carriers": {"median_free_path_nm": 74, "median_speed_km_per_s": 2.4, "median_lifetime_ps": 28, "percent_of_heat_capacity_that_carries_half_the_heat": 2.7}, "frequency_below_which_heat_is_carried_cm-1": {"50%": 72, "90%": 199}, "percent_of_heat_by_frequency_cm-1": {"0 to 50": 29, "50 to 100": 43, "100 to 150": 16, "150 to 200": 3, "200 to 250": 5, "250 to 300": 3, "over 300": 2}, "percent_of_heat_by_branch": {"1": 24, "2": 27, "3": 29, "4": 3, "5": 3, "6": 2, "7 to 18": 12}, "modes_that_carry_the_most_heat": [{"branch": 3, "at": "q = (1/13, 1/13, 1/13)", "equivalent_wavevectors": 8, "frequency_cm-1": 32, "speed_km_per_s": 5.0, "lifetime_ps": 220, "percent_of_heat": 5.9}, {"branch": 3, "at": "q = (2/13, 0, 0)", "equivalent_wavevectors": 6, "frequency_cm-1": 38, "speed_km_per_s": 5.1, "lifetime_ps": 210, "percent_of_heat": 4.3}, {"branch": 3, "at": "q = (3/13, 1/13, 1/13)", "equivalent_wavevectors": 24, "frequency_cm-1": 60, "speed_km_per_s": 4.7, "lifetime_ps": 77, "percent_of_heat": 4.0}, {"branch": 1, "at": "q = (1/13, 1/13, 1/13)", "equivalent_wavevectors": 8, "frequency_cm-1": 15, "speed_km_per_s": 2.4, "lifetime_ps": 410, "percent_of_heat": 2.5}, {"branch": 2, "at": "q = (1/13, 1/13, 1/13)", "equivalent_wavevectors": 8, "frequency_cm-1": 15, "speed_km_per_s": 2.4, "lifetime_ps": 410, "percent_of_heat": 2.5}, {"branch": 3, "at": "q = (2/13, 2/13, 0)", "equivalent_wavevectors": 12, "frequency_cm-1": 52, "speed_km_per_s": 4.8, "lifetime_ps": 73, "percent_of_heat": 2.1}, {"branch": 2, "at": "q = (2/13, 2/13, 0)", "equivalent_wavevectors": 12, "frequency_cm-1": 25, "speed_km_per_s": 2.5, "lifetime_ps": 260, "percent_of_heat": 2.1}, {"branch": 2, "at": "q = (3/13, 1/13, 1/13)", "equivalent_wavevectors": 24, "frequency_cm-1": 28, "speed_km_per_s": 2.4, "lifetime_ps": 120, "percent_of_heat": 1.6}], "heat_capacity_weighted_anharmonic_linewidth_percent_of_frequency": 0.26, "cubic_forces_at_classical_thermal_displacements_percent_of_harmonic": 9, "four_phonon_percent_of_heat_carrying_phonons_scattering": 3, "tunnelling_percent_of_conductivity": 0}, "structure": {"origin_choice": 2, "cell": {"a": 7.099}, "sites": [["Ta", "8a", 0.125, 0.125, 0.125], ["V", "16d", 0.5, 0.5, 0.5]], "relaxed_in": "r²SCAN", "starting_structure": "a measured one from the Crystallography Open Database"}, "ground_state": {"method": "r²SCAN", "program": "dft", "energy_above_hull_meV_per_atom": 15, "magnetic_order": "none"}, "notes_on_the_results": {"notes": ["Its phonons live so long that scattering by electrons, which is left out, may well dominate. So the conductivity may be several times too high, and fall too fast with temperature.", "The conductivity would be 4% higher without four-phonon scattering, and 2% lower in the relaxation-time approximation.", "Our own correction for the longest sound waves, which phono3py's mesh samples poorly, gives 9% of the conductivity.", "A separate calculation of its harmonic spectrum, by frozen waves, found no imaginary mode at its own wavevectors.", "The remaining notes are on the crystal's structure and ground state.", "The crystal lies 15 meV per atom above another structure of this formula, one built by analogy in space group P6_3/mmc."]}, "run_times": {"this_property": ["Drawing of randomly displaced supercells: 1 s on 4 vCPUs (AMD EPYC).", "r²SCAN single point, 68 runs: from 15 s (24 atoms, 45 k-points) to 59 s (30 atoms, 80 k-points) on 16 vCPUs, summing to 33 min.", "r²SCAN single point, 14 runs (18 atoms): from 38 s to 49 s (both of those: 60 k-points) on 4 vCPUs (AMD EPYC), summing to 10 min.", "phono3py and FourPhonon, phonon Boltzmann transport with three-phonon scattering and randomly sampled four-phonon processes, after a fit of force constants to given forces (6 atoms, 2,197 three-phonon q-points): 60 s on 16 vCPUs (AMD EPYC).", "Together these used 9.6 vCPU-hours."]}}